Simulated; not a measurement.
{"formula": "Ca7Cd3N2", "space_group": "Cmmm", "property": "magnetic ground state among collinear orders", "method": {"name": "r²SCAN", "program": "dft", "known_error": "On metals with no moment on V to Ni or in an f shell in our tests, it told rightly whether a magnet has a net moment or is an antiferromagnet in 4 of 7, gave moments to 7 of 18 that have no magnetic order, and made weak magnets' moments several times too large. Its competing phases and elements may have used any of our builds. Put on one zero, their energies agreed within 0.13 meV per atom in nine of ten, but about one magnetic run in fifty ended in another state."}, "notes": ["The moments are spins alone, and a site's is that within a sphere whose radius is about 0.4 of its atom's shortest bond.", "A label such as Cd1 counts that element's sites, in the structure's order.", "r²SCAN can give a metal moments that are too large, or that the real one lacks, and can choose the wrong order."], "caution": "Some of these results are doubtful; see the notes after them.", "values": {"magnetic_order": "antiferromagnetic", "kind_of_order_is_decided_in_this_method": true, "net_moment_μB_per_formula_unit": 0.0, "site_moments_μB": {"Cd1": [0.25, -0.25], "Cd2": [0.08, -0.08]}, "list_of_orders": [{"order": "the ground state's order (spins opposed in all of the Cd1–Cd1 pairs at 4.85 Å, none at 4.92 Å and all at 12.63 Å)", "energy_meV_per_magnetic_atom": -55}, {"order": "spins opposed in all of the Cd1–Cd1 pairs at 4.85 Å, none at 4.92 Å and none at 12.63 Å", "energy_meV_per_magnetic_atom": -38}, {"order": "spins opposed in all of the Cd1–Cd1 pairs at 4.85 Å, all at 4.92 Å and half at 12.63 Å", "energy_meV_per_magnetic_atom": -24}, {"order": "parallel spins", "energy_meV_per_magnetic_atom": 0}]}, "structure": {"cell": {"a": 4.884, "b": 24.809, "c": 4.884}, "sites": [["Ca", "2a", 0, 0, 0], ["Ca", "4i", 0, 0.1953, 0], ["Ca", "4i", 0, 0.4001, 0], ["Ca", "4j", 0, 0.099, 0.5], ["Cd", "2c", 0.5, 0, 0.5], ["Cd", "4j", 0, 0.2912, 0.5], ["N", "4i", 0, 0.1013, 0]], "relaxed_in": "r²SCAN", "starting_structure": "a calculated one, made by putting other elements into a structure from the Materials Project or the Crystallography Open Database and relaxing it with the learned potential PET-OMat"}, "ground_state": {"method": "r²SCAN", "program": "dft", "energy_above_hull_meV_per_atom": 1}, "notes_on_the_results": {"notes": ["By their coarse meshes of k-points, the list's energies can be several meV off.", "Spins are opposed in half of the Cd1–Cd1 pairs at 4.88 Å and in all at 6.91 Å.", "This is the lowest state found from seven collinear starts. The list's distances and energies, per magnetic atom, are from rougher runs with fewer k-points, on the structure relaxed from parallel spins. With the two compared states relaxed and with the full k-points, this state lies 54 meV per magnetic atom below parallel spins. The list leaves out further states, from +6.6 up. The atoms that count as magnetic here are 1/3 of the Cd."]}}